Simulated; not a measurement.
{"formula": "Sr3Pm2PuN6", "space_group": "C2/m", "property": "effective masses", "method": {"name": "r²SCAN without spin–orbit coupling or phonons, as the bare bands' conductivity masses, averaged over each edge's carriers at 300 K", "program": "Our DFT code and BoltzTraP2 26.3.1", "known_error": "We have no test on magnets or on bands as narrow as its electrons', whose masses depend strongly on the functional, and whose real carriers often hop as small polarons."}, "notes": ["A carrier's mass is the harmonic mean over directions.", "The distance to the next band is the least at one k-point, among the states within 0.1 eV of the edge.", "A density-of-states mass is that of one band with both spins which would hold as many carriers.", "Real 4f levels, which are left out, can lie within the gap, and then take the place of a band edge.", "The moments are held in their order, which a real crystal may have lost at 300 K. Another order, even of nearly the same energy, can halve or double a heavy mass.", "In reality an actinide's 5f bands are much changed by spin–orbit coupling and by correlation, which are left out, so the figures for any edge that is made of them are only a rough guide.", "Coordinates of k are in the reciprocal axes of the conventional cell.", "The remaining notes are on the crystal's structure and ground state.", "Pm is calculated as trivalent, with its 4f electrons held in the core, so their moment and levels are left out. Its PAW file is pslibrary's, regenerated with an added f projector that was set by agreement with VASP.", "A partly filled 5f shell has several states in r²SCAN, and a calculation can end in one that is up to 0.1 eV per atom above the lowest, with another gap and another ranking of the magnetic orders.", "r²SCAN puts the filled 5f levels of plutonium too high and the empty ones too low, so the real gap may be much wider than r²SCAN's.", "The ground state's values with spin–orbit coupling are our DFT code's without it, plus the changes that VASP finds in r²SCAN, since our DFT code can't add it with our PAW files that hold 4f electrons in the core.", "r²SCAN can choose the wrong magnetic order, or give one to a crystal that really has none."], "caution": "Some of these results are doubtful; see the notes after them.", "structure": {"cell": {"a": 6.264, "b": 10.746, "c": 6.362, "beta": 109.14}, "sites": [["Sr", "2a", 0, 0, 0], ["Sr", "4g", 0, 0.3364, 0], ["Pm", "4h", 0, 0.1639, 0.5], ["Pu", "2d", 0, 0.5, 0.5], ["N", "4i", 0.2594, 0, 0.716], ["N", "8j", 0.2154, 0.3535, 0.7046]], "relaxed_in": "r²SCAN", "starting_structure": "a calculated one from the Alexandria database"}, "values": {"electron_mass_mₑ": 6.6, "electron_masses_by_direction_mₑ": {"along b": 4.9, "at 5° from a": 7.0, "at 5° from the normal to the ab plane": 9.1}, "electron_density_of_states_mass_mₑ": 5.8, "effective_density_of_conduction_states_at_300_K_per_cm3": 3.5e+20, "conduction_bottom_at": "zone-boundary point k = (0, 0, 0.5)", "distance_to_the_next_conduction_band_of_its_spin_eV": 0.01, "distance_to_the_conduction_bottom_of_the_other_spin_eV": 0.33, "hole_mass_mₑ": 0.92, "hole_masses_by_direction_mₑ": {"at 11° from [10−1]": 0.55, "at 12° from [101]": 1.3, "along b": 1.5}, "hole_density_of_states_mass_mₑ": 0.92, "effective_density_of_valence_states_at_300_K_per_cm3": 2.2e+19, "valence_top_at": "near k = (0.6, 0, −0.41)", "distance_to_the_next_valence_band_of_its_spin_eV": 0.74, "distance_to_the_valence_top_of_the_other_spin_eV": 0.91}, "ground_state": {"method": "r²SCAN", "program": "our DFT code", "energy_above_hull_meV_per_atom": 3, "magnetic_order_without_4f_moments": "ferromagnetic", "kind_of_order_is_decided_in_this_method": false}, "notes_on_the_results": {"notes": ["The gap of these bands, 0.40 eV, is well under HSE06's, 1.29, so their edges may be other states than the real ones, or have other shapes.", "The remaining notes are on the crystal's structure and ground state.", "The ground state's moments on plutonium are the spins alone, without the orbital moments that spin–orbit coupling brings. The real moments on plutonium, and their order, may be quite different, or they may vanish.", "The magnetic order is undecided, since the lowest states are too close to rank with confidence.", "The gap depends on the order: in r²SCAN and on the same k-points, another state, with opposed spins and no net moment, has a gap that is 0.21 eV wider.", "The ground state's band edges weren't searched for again with spin–orbit coupling, so its gap with that may be too wide."]}, "run_times": {"this_property": ["Our DFT code, r²SCAN single point with band energies, 6 runs (12 atoms, 192 k-points, spin-polarised): from 27 s (bands at 1 k-point) to 1.9 min (bands at 320 k-points) on 16 vCPUs (Intel Xeon), summing to 6.1 min.", "BoltzTraP2, band interpolation and Boltzmann transport (12 atoms, 6 bands, 594 irreducible k-points): 9 s on 4 vCPUs (AMD EPYC).", "Together these used 98 vCPU-minutes."]}}